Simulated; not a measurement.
{"material": "amorphous Al₅₆Zr₃₉Ti₅ oxide", "nominal_atomic_percent": {"Al": 20.59, "O": 63.24, "Ti": 1.84, "Zr": 14.34}, "how_its_cells_were_made": "The learned potential PET-MAD-S 1.6 cooled 6 melts of about 99 atoms (starting temperature 3500 to 4100 K) at 78 to 91 K/ps, with its pressure corrected to DFT's, to 45% of their starting temperature, and then to 300 K in a few ps. VASP, in r²SCAN+rVV10 without spin, then relaxed each glass's atoms and volume at 0 K. Springs kept the hot anions from pairing. So fast a quench leaves more disorder than a real glass has, and the composition may really crystallise or unmix.", "cell": "Number 2 of 6. One cell's values scatter about the glass's.", "atoms_in_the_cell": {"Al": 20, "O": 62, "Ti": 2, "Zr": 14}, "structure": {"method": "A learned potential's quench, last relaxed in r²SCAN+rVV10 by our DFT code.", "cubic_cell_side_angstrom": 10.494, "positions_angstrom": {"Al": [[9.22, 6.05, 2.75], [5.14, 2.87, 7.7], [0.72, 5.79, 0.06], [9.59, 7.07, 7.63], [8.39, 9.32, 8.34], [6.51, 9.85, 5.59], [8.18, 6.52, 10.09], [7.74, 4.52, 8.02], [2.88, 9.45, 6.21], [4.81, 7.29, 4.97], [2.28, 8.32, 0.37], [1.31, 5.08, 2.8], [10.03, 3.65, 4.73], [5.73, 7.76, 8.43], [4.31, 2.0, 10.19], [4.37, 1.05, 5.1], [5.76, 10.39, 8.04], [0.66, 10.01, 1.65], [1.48, 2.6, 0.62], [2.07, 7.9, 3.6]], "O": [[9.31, 7.84, 3.32], [4.78, 3.08, 1.25], [4.2, 2.42, 6.28], [6.53, 3.71, 7.06], [9.0, 3.26, 8.15], [9.42, 8.65, 6.84], [2.61, 0.63, 5.2], [2.06, 6.81, 10.01], [1.9, 3.39, 2.23], [7.97, 5.66, 4.02], [3.83, 7.69, 3.53], [10.15, 0.69, 6.04], [7.03, 10.32, 1.84], [4.49, 3.61, 9.18], [8.11, 9.94, 4.67], [7.0, 0.69, 6.83], [0.32, 6.11, 1.67], [10.14, 4.55, 3.3], [4.84, 9.2, 8.99], [2.55, 4.56, 7.46], [5.1, 5.58, 5.15], [7.33, 2.48, 1.09], [5.23, 1.43, 8.71], [1.03, 2.36, 7.73], [2.75, 4.29, 4.76], [1.56, 8.7, 5.12], [8.1, 5.91, 1.3], [9.04, 7.85, 9.16], [10.39, 2.0, 10.48], [5.59, 5.35, 2.58], [7.22, 4.99, 9.6], [7.23, 10.25, 9.54], [6.79, 8.83, 7.39], [0.51, 10.47, 3.45], [3.02, 5.61, 2.25], [3.77, 1.87, 3.47], [8.44, 5.83, 7.16], [5.97, 3.16, 3.69], [8.5, 3.04, 5.29], [1.39, 6.35, 4.14], [6.24, 8.27, 4.76], [6.1, 7.89, 1.99], [0.46, 4.3, 6.08], [4.84, 5.7, 0.3], [9.82, 5.56, 9.53], [9.46, 10.12, 1.23], [0.81, 2.43, 4.5], [4.75, 6.38, 8.09], [2.58, 1.78, 9.92], [4.82, 0.61, 0.79], [1.25, 9.63, 10.36], [4.7, 10.15, 6.35], [6.68, 7.57, 9.91], [1.68, 1.01, 1.63], [1.62, 8.53, 2.04], [1.52, 4.25, 10.06], [0.72, 6.43, 7.4], [3.96, 8.24, 0.76], [2.07, 10.0, 7.66], [5.77, 0.44, 4.22], [9.42, 0.36, 8.62], [3.52, 7.67, 6.15]], "Ti": [[1.82, 1.38, 3.4], [4.53, 6.78, 1.89]], "Zr": [[8.72, 1.69, 6.84], [5.77, 9.26, 0.41], [0.35, 4.29, 8.17], [5.85, 1.46, 2.37], [2.13, 6.04, 6.01], [6.79, 4.51, 4.95], [6.46, 4.47, 0.92], [7.54, 8.71, 3.15], [10.09, 9.49, 5.07], [8.61, 0.98, 0.19], [2.14, 2.78, 6.09], [4.0, 3.98, 3.13], [1.12, 0.58, 8.91], [3.57, 5.4, 9.25]]}}, "density": {"method": "The volume that VASP's r²SCAN+rVV10 gave after the learned potential's quench.", "known_error": "It was 4% from the measured density (root mean square) in 45 oxide glasses and dense films.", "g_per_cm3": 4.17}, "thermal_conductivity": {"method": "Calculated by the harmonic theory of Allen and Feldman, in r²SCAN+rVV10 without spin, by our plane-wave PAW DFT code. That relaxed the cell's atoms again at its volume, to 0.003 eV/Å, and found its force constants by perturbation theory, at 500 eV and Γ. They were interpolated to 4×4×4 wavevectors, with the long-ranged forces of the Born charges. A mode's diffusivity sums its couplings to the others by the heat flux, and we gave that sum's delta function a Gaussian's standard deviation of 1.4 meV, which is four spacings of the lower half of the modes. The modes have Bose–Einstein statistics, and the structure is frozen at every temperature. Anharmonicity, the long free paths of sound waves, any electrons' heat and a film's interfaces are left out.", "known_error": "It usually reads low, and it failed its check on films. For about 55 bulk oxide glasses at room temperature, it gave a median 0.8 of the measured value, and 0.65 to 1.1 for eight in ten. About a quarter of those were measured as diffusivities, which we multiplied by our own heat capacities. For 19 oxide and nitride films the median was 0.8 too, but that range was 0.5 to 1.6, and it predicted the changes between one laboratory's films no better than assuming none. In–Zn and In–Ga–Zn oxides read 0.45 to 0.75, and no oxide of Hf or Zr could be checked. Other temperatures are nearly unchecked, and the cold values can be much lower still, as Si₃N₄'s was at 100 K.", "cautions": ["Some of these results are doubtful; see the notes after them."], "at_300_k_w_per_m_k": 1.12, "along_x_y_and_z_at_300_k_w_per_m_k": [1.05, 1.21, 1.11], "by_temperature_w_per_m_k": {"100 K": 0.481, "150 K": 0.717, "200 K": 0.896, "250 K": 1.03, "300 K": 1.12, "400 K": 1.25, "500 K": 1.32, "600 K": 1.36}, "notes_on_the_results": {"cautions": ["In this cell, some interpolated modes away from Γ are imaginary, and are left out."]}}, "dielectric_response": {"method": "Perturbation theory in r²SCAN+rVV10 by our DFT code, on a shifted 2×2×2 mesh, with the ions' part from the harmonic modes at Γ. One soft mode can dominate that part in a cell.", "known_error": "These weren't themselves checked against measurements. In 356 oxide cells both constants were a median 2% above those of a method in VASP, whose static constant erred by about 25% against measured oxides. That one was 1.6 to 1.8 times too high for five of nine films with much La or Zr, and only 0.4 to 0.6 of the four highest measured constants, those of Nb₂O₅, SrTa₂O₆, LaLuO₃ and a bismuth borate.", "electronic_dielectric_constant": 3.69, "static_dielectric_constant": 15.4, "mean_born_charges_e": {"Al": 2.96, "O": -2.17, "Ti": 4.66, "Zr": 4.73}}, "run_times": ["r²SCAN+rVV10 relaxation, perturbation theory with a field and Allen–Feldman sums in our DFT code (98 atoms): 386 s on 16 vCPUs (AMD EPYC)."]}